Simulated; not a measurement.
{"formula": "TiFe2Zn", "space_group": "P4/mmm", "property": "Bader charges", "method": {"name": "r²SCAN, with Bader's analysis of the density", "program": "our DFT code", "known_error": "In our tests on over 100 crystals, our DFT code's and VASP's mean charges of an element differed by 0.01 e in the median, and by about 0.3 e at most, in perchlorates, where our DFT code's match a calculation with all the electrons."}, "notes": ["A Bader charge is not an oxidation state: in a salt it's usually smaller, and in an alloy it also counts how the atoms share the space.", "Our own script averages the atoms' charges, and gives any maximum of the density on a bond between two like atoms of a non-metal or metalloid to those atoms.", "Electrons between the atoms, as in an electride, count as an atom's unless the density has a maximum there.", "The remaining notes are on the crystal's structure and ground state.", "r²SCAN puts the magnetic metals Cr, Fe and Co too low in energy beside many of their compounds, so one that has been made can seem unstable, most of all where that element is among its competing phases.", "r²SCAN can give a metal moments that are too large, or that the real one lacks, and can choose the wrong order."], "values": {"mean_charges_e": {"Ti": 1.26, "Fe": -0.42, "Zn": -0.42}, "mean_basin_volumes_Å3": {"Ti": 9.9, "Fe": 14.1, "Zn": 13.8}}, "structure": {"cell": {"a": 3.805, "c": 3.579}, "sites": [["Ti", "1a", 0, 0, 0], ["Fe", "2e", 0, 0.5, 0.5], ["Zn", "1c", 0.5, 0.5, 0]], "relaxed_in": "r²SCAN", "starting_structure": "a calculated one from the Alexandria database"}, "ground_state": {"method": "r²SCAN", "program": "our DFT code", "energy_above_hull_meV_per_atom": 135, "magnetic_order": "ferrimagnetic"}, "run_times": {"this_property": ["Our DFT code, r²SCAN single point with Bader charges (4 atoms, 4,056 k-points, spin-polarised): 2.1 min on 4 vCPUs (Intel Xeon)."]}}